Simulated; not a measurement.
{"what": "The passage of one Hf atom through monolayer h-BN with a 21.8° tilt boundary of pentagons and heptagons, with N–N bonds.", "series": ["Metals through monolayer h-BN with a 21.8° tilt boundary of pentagons and heptagons, with N–N bonds (the metal changes)", "Hf through openings in monolayer h-BN (the opening changes)"], "method": "Plane-wave PAW DFT in our DFT code, with a smooth cutoff about 510 eV, Gaussian smearing of 0.01 eV, a dipole correction and a search for lower electronic states at each minimum and top. Structures, and every value that names no other method, are from r²SCAN+rVV10 on Γ alone, at its own lattice constant. The values of HSE06+rVV10, rev-vdW-DF2, RPBE are single points at those structures, and not their own minima or saddles. HSE06's rVV10 has our DFT code's own fitted damping. RPBE has no dispersion. The periodic cell is neutral, with one guest, and the sheet free-standing, with no substrate, metal film or field. Energies are static, with no zero-point or thermal terms, and with collinear spin and no spin–orbit coupling.", "search": "The learned potential PET-MAD-S 1.6 proposed the structures: it dropped the atom on up to ten spots of each face (or of one, where they're alike) and put it at 16 random places in the sheet, all within 2.3 Å of the defect's middle, and relaxed 9 ways through, of which 3 had their minima relaxed in DFT. The minima and tops given here were then relaxed in r²SCAN+rVV10, with every atom free and the cell fixed, the tops by a climbing elastic band. The atom was also dropped into the widest channel in r²SCAN+rVV10 itself. The path is the lowest over all those hops, which may be joined through copies by symmetry. Hops that looked far lower than the highest weren't climbed. No path was tried on which the atom stays behind in place of one of the sheet's, so a lower route may exist.", "lab_check": "The barriers are unchecked, as we found no measured one for a metal's passage through a known opening. Against related measurements, mostly on supported sheets or bulk crystals, r²SCAN+rVV10 missed two of our marks. Taking a top under the free atom's energy plus 0.3 eV as passable, it gave 4 of 5 reported outcomes (3 of them inferred with DFT's help), but not the only one that was blocked, Au at bilayer silica. For K on graphene it gave a binding 46% (0.46 eV) stronger, and a height just over 7% lower, than those on graphite, against marks of 25% and 7%. It met our marks on 6 bond lengths in graphene's holes (1.2% off on average; 4 are EXAFS fits of N-doped carbon powders) and on adatoms' sites and magnetism (5 of 6 right, but not Co's site).", "known_errors": "The search can miss a lower path or minimum. A second one, with other random starts and twice the effort, moved 5 of 58 random cases' barriers by over 0.1 eV: one down by 0.4 eV (53%), and four up by 8 to 14%. Another learned potential led DFT to a barrier over 0.1 eV lower in 2 of 27 (by 4 to 5%), and to such a deeper minimum in 1 of 28 (by 7% of its binding). Cells about twice as large moved 10 barriers by 0.05 eV on average (1.5% of their mean, but 45% of the smallest), and their binding energies by up to 7%, though the cases that depend most on the k-mesh weren't among them. In 4 cases VASP, on the same structures, differed by up to 0.02 eV in the barrier (at most 8%) and up to 0.13 eV in the binding energy (29% of that one).", "definitions": "A minimum counts if the guest has pulled none of the sheet's atoms from its place and lies within 3.1 Å of the defect's axis, or else only where no other was found. A landing is the lowest such one that an atom dropped from that side relaxed into, which can lie within the sheet, or at which the proposed paths stopped at over 0.5 Å from the middle on that side, if the way from there has the same top. A barrier is the path's top over that landing, so it leaves out the energy to get away again afterwards. The binding energy is the free atom's and the empty sheet's, less that of the deepest minimum that counts, which needn't lie on the path. A height is over the sheet's middle plane, as that lies about the atom. The solid metal is hcp Hf.", "empty_sheet": {"cell": "B48N48", "unstrained_lattice_constant_A": 2.499, "faces_are_alike": false, "widest_straight_channel_radius_to_the_nuclei_A": 1.58, "buckling_A": 2.12, "cell_moment_muB": {"r²SCAN+rVV10": 0.0, "HSE06+rVV10": 0.0, "rev-vdW-DF2": 0.0, "RPBE": 0.0}, "highest_filled_and_lowest_empty_level_from_the_upper_vacuum_eV": {"r²SCAN+rVV10": [-5.38, -2.06], "HSE06+rVV10": [-5.95, -1.81]}, "about": "The cell holds two opposed boundaries, 9.7 Å apart, and its sides were relaxed before the guest came. The second has the other element's like bonds, and the levels can be its."}, "free_atom_moment_muB": {"r²SCAN+rVV10": 2.0, "HSE06+rVV10": 2.0, "rev-vdW-DF2": 2.0, "RPBE": 2.0}, "outcome": "A trap lies on the path, out of which the atom has to climb about 4.0 eV in r²SCAN+rVV10, more than the barrier from above. On the way from below the atom meets a trap, out of which it has to climb about 4.2 eV in r²SCAN+rVV10, more than the barrier from that side. The highest hop stays outside the sheet, on one face, so the crossing itself is easier than the barrier. In r²SCAN+rVV10 the cell's moment is 2 μB at the upper landing and 0 at the top, so the barrier assumes that the spin changes freely on the way.", "energies": {"barrier_from_above_eV": {"r²SCAN+rVV10": 0.44, "HSE06+rVV10": 0.6, "rev-vdW-DF2": 0.33, "RPBE": 0.39}, "binding_energy_eV": {"r²SCAN+rVV10": 4.7, "HSE06+rVV10": 4.27, "rev-vdW-DF2": 4.69, "RPBE": 4.48}, "top_over_the_free_atom_eV": {"r²SCAN+rVV10": -0.51, "HSE06+rVV10": -0.25, "rev-vdW-DF2": -0.56, "RPBE": 0.18}, "top_over_the_deepest_minimum_eV": {"r²SCAN+rVV10": 4.19, "HSE06+rVV10": 4.02, "rev-vdW-DF2": 4.13, "RPBE": 4.67}, "deepest_minimum_over_the_solid_metal_eV": {"r²SCAN+rVV10": 1.98}, "top_over_the_solid_metal_eV": {"r²SCAN+rVV10": 6.17}, "deepest_minimum_over_an_adatom_on_the_perfect_sheet_eV": {"r²SCAN+rVV10": -3.84, "HSE06+rVV10": -3.5, "rev-vdW-DF2": -3.92, "RPBE": -4.36}, "top_over_an_adatom_on_the_perfect_sheet_eV": {"r²SCAN+rVV10": 0.35, "HSE06+rVV10": 0.52, "rev-vdW-DF2": 0.21, "RPBE": 0.3}}, "landing_from_above": {"height_A": 2.11, "nearest_neighbours_A": {"N": [2.5, 2.53, 2.57], "B": [2.52, 2.53, 2.64]}, "guest_hirshfeld_moment_muB": 1.26, "guest_bader_charge_e": 0.41, "largest_move_of_a_sheet_atom_A": 0.14, "cell_moment_muB": {"r²SCAN+rVV10": 2.0, "HSE06+rVV10": 2.0, "rev-vdW-DF2": 2.0, "RPBE": 2.0}, "highest_filled_and_lowest_empty_level_from_the_upper_vacuum_eV": {"r²SCAN+rVV10": [-3.74, -2.42], "HSE06+rVV10": [-3.95, -2.17]}}, "landing_from_below": {"height_A": -1.97, "nearest_neighbours_A": {"B": [2.32, 2.74, 2.75], "N": [2.33, 2.33]}, "guest_hirshfeld_moment_muB": 0.11, "guest_bader_charge_e": 0.68, "largest_move_of_a_sheet_atom_A": 0.44, "cell_moment_muB": {"r²SCAN+rVV10": 0.0, "HSE06+rVV10": 0.0, "rev-vdW-DF2": 0.0, "RPBE": 0.0}, "highest_filled_and_lowest_empty_level_from_the_upper_vacuum_eV": {"r²SCAN+rVV10": [-3.18, -2.22], "HSE06+rVV10": [-3.56, -1.95]}}, "deepest_minimum": {"height_A": 1.4, "nearest_neighbours_A": {"N": [1.96, 2.12, 2.13], "B": [2.29, 2.39]}, "guest_hirshfeld_moment_muB": 0.0, "guest_bader_charge_e": 2.01, "sheet_bonds_opened": ["N–N from 1.43 to 2.60 Å", "B–N from 1.48 to 2.78 Å"], "largest_move_of_a_sheet_atom_A": 3.11, "cell_moment_muB": {"r²SCAN+rVV10": 0.0, "HSE06+rVV10": 0.0, "rev-vdW-DF2": 0.0, "RPBE": 0.0}, "highest_filled_and_lowest_empty_level_from_the_upper_vacuum_eV": {"r²SCAN+rVV10": [-4.55, -2.73], "HSE06+rVV10": [-5.03, -2.65]}}, "top_of_the_path": {"height_A": 1.86, "nearest_neighbours_A": {"N": [2.11, 2.55, 2.56], "B": [2.39, 2.66, 2.75]}, "guest_hirshfeld_moment_muB": 0.09, "guest_bader_charge_e": 0.68, "largest_move_of_a_sheet_atom_A": 0.5, "cell_moment_muB": {"r²SCAN+rVV10": 0.0, "HSE06+rVV10": 0.0, "rev-vdW-DF2": 0.0, "RPBE": 0.0}, "highest_filled_and_lowest_empty_level_from_the_upper_vacuum_eV": {"r²SCAN+rVV10": [-3.69, -2.36], "HSE06+rVV10": [-3.97, -2.1]}, "energy_of_bending_the_sheet_alone_eV": 1.12}, "path": {"about": "From above to below, in r²SCAN+rVV10. Energies count from the landing from above, and the images' include the smearing's entropy.", "steps": [{"minimum_eV": 0.0, "height_A": 2.11, "nearest_neighbours_A": {"N": [2.5, 2.53, 2.57], "B": [2.52, 2.53, 2.64]}}, {"hop": "climbed", "top_eV": 0.18, "images_height_A": [2.11, 2.35, 2.37, 2.19, 2.12], "images_eV": [0.0, 0.14, 0.18, 0.07, 0.02], "images_cell_moment_muB": [2.0, 2.0, 2.0, 2.0, 2.0]}, {"minimum_eV": 0.02, "height_A": 2.12, "nearest_neighbours_A": {"N": [2.51, 2.54, 2.58], "B": [2.55, 2.58, 2.59]}}, {"hop": "climbed", "top_eV": 0.32, "images_height_A": [2.12, 2.26, 2.37, 2.24, 2.07, 1.93], "images_eV": [0.02, 0.13, 0.16, 0.19, 0.32, 0.24], "images_cell_moment_muB": [2.0, 2.0, 2.0, 2.0, 2.0, 2.0]}, {"minimum_eV": 0.24, "height_A": 1.93, "nearest_neighbours_A": {"N": [2.4, 2.41], "B": [2.46, 2.49]}}, {"hop": "climbed", "top_eV": 0.44, "images_height_A": [1.93, 1.86, 1.53, 1.57, 1.66, 1.68, 1.86, 1.85], "images_eV": [0.24, 0.44, -2.31, -2.34, -2.39, -2.7, -3.22, -3.44], "images_cell_moment_muB": [2.0, 0.0, 0.0, 0.0, 0.0, 0.0, 0.0, 0.0]}, {"minimum_eV": -3.44, "height_A": 1.85, "nearest_neighbours_A": {"N": [1.96, 1.96], "B": [2.55, 2.75, 2.75]}}, {"hop": "not climbed, as it looked far lower than the highest"}, {"minimum_eV": -3.75, "height_A": 1.4, "nearest_neighbours_A": {"N": [1.96, 2.12, 2.13], "B": [2.29, 2.39]}}, {"hop": "climbed", "top_eV": -1.82, "images_height_A": [1.4, 1.47, 1.5, 1.42, 1.3, 1.11, 1.03, -0.31, -1.41], "images_eV": [-3.75, -3.59, -3.04, -2.59, -2.49, -2.44, -2.37, -1.82, -3.75], "images_cell_moment_muB": [0, 0, 0, 0, 0, 0, 0, 0, 0]}, {"minimum_eV": -3.75, "height_A": -1.41, "nearest_neighbours_A": {"N": [1.96, 2.12, 2.13], "B": [2.29, 2.39]}}, {"hop": "not climbed, as it looked far lower than the highest"}, {"minimum_eV": -3.44, "height_A": -1.85, "nearest_neighbours_A": {"N": [1.97, 1.97], "B": [2.55, 2.75, 2.75]}}, {"hop": "climbed", "top_eV": 0.12, "images_height_A": [-1.85, -1.82, -1.76, -1.99, -1.97], "images_eV": [-3.44, -3.34, -2.6, 0.24, -0.07], "images_cell_moment_muB": [0.0, 0.0, 0.0, 0.0, 0.0]}, {"minimum_eV": -0.07, "height_A": -1.97, "nearest_neighbours_A": {"B": [2.32, 2.74, 2.75], "N": [2.33, 2.33]}}], "crosses_this_far_from_the_axis_A": 0.2, "higher_paths_tops_eV": [0.53, 0.53]}, "structures": {"about": "Cartesian positions in Å, from r²SCAN+rVV10, of the guest and of 24 of the sheet's atoms about its way.", "cell": [[13.253, 0.0, 0.0], [0.0, 19.338, 0.0], [0.0, 0.0, 14.0]], "empty": ["N -3.33 2.40 -0.68", "B -2.83 1.11 -0.91", "N -1.46 0.71 -0.86", "N 0.97 1.36 -0.62", "B -0.44 1.68 -0.63", "N -0.94 3.06 -0.43", "B -2.35 3.40 -0.40", "B 1.88 2.52 -0.53", "B 3.79 -1.11 -0.91", "B -2.35 -3.40 -0.40", "N -0.94 -3.06 -0.43", "N 2.93 0.00 -1.04", "B 3.79 1.11 -0.91", "B -0.01 -4.13 -0.19", "N -1.46 -0.71 -0.86", "B -0.44 -1.68 -0.63", "N 0.97 -1.36 -0.62", "B 1.54 0.00 -0.78", "N 1.41 -3.86 -0.24", "B 1.88 -2.52 -0.53", "N 3.30 -2.40 -0.68", "N -3.33 -2.40 -0.68", "B -2.83 -1.11 -0.91", "N -3.70 0.00 -1.04"], "landing_from_above": ["Hf -1.93 -1.65 1.49", "N -3.33 2.40 -0.77", "B -2.84 1.11 -1.00", "N -1.47 0.72 -0.89", "N 0.97 1.36 -0.65", "B -0.44 1.68 -0.65", "N -0.94 3.06 -0.47", "B -2.35 3.40 -0.45", "B 1.88 2.52 -0.55", "B 3.80 -1.11 -0.94", "B -2.36 -3.41 -0.27", "N -0.94 -3.03 -0.33", "N 2.94 0.00 -1.08", "B 3.80 1.10 -0.94", "B 0.00 -4.12 -0.09", "N -1.47 -0.71 -0.81", "B -0.41 -1.65 -0.52", "N 0.99 -1.35 -0.64", "B 1.55 0.00 -0.81", "N 1.41 -3.84 -0.19", "B 1.89 -2.52 -0.52", "N 3.31 -2.40 -0.69", "N -3.32 -2.36 -0.54", "B -2.86 -1.09 -0.92", "N -3.71 0.00 -1.16"], "landing_from_below": ["Hf -0.22 -0.02 -2.75", "N -3.33 2.39 -0.67", "B -2.86 1.11 -0.95", "N -1.46 0.72 -0.91", "N 0.96 1.38 -0.72", "B -0.41 1.72 -0.63", "N -0.94 3.06 -0.41", "B -2.35 3.40 -0.38", "B 1.88 2.53 -0.60", "B 3.80 -1.10 -1.01", "B -2.35 -3.40 -0.34", "N -0.94 -3.06 -0.37", "N 2.97 0.00 -1.26", "B 3.80 1.10 -1.02", "B 0.00 -4.13 -0.14", "N -1.46 -0.72 -0.90", "B -0.41 -1.72 -0.61", "N 0.96 -1.38 -0.71", "B 1.52 0.00 -1.22", "N 1.41 -3.85 -0.22", "B 1.88 -2.53 -0.58", "N 3.30 -2.40 -0.75", "N -3.33 -2.39 -0.64", "B -2.86 -1.11 -0.93", "N -3.71 0.00 -1.06"], "deepest_minimum": ["Hf -0.11 -0.26 2.78", "N -3.25 2.40 0.74", "B -2.70 1.18 1.33", "N -1.29 1.15 1.74", "N 1.01 1.75 0.92", "B -0.42 2.05 1.05", "N -0.91 3.27 0.46", "B -2.33 3.48 0.38", "B 1.94 2.73 0.44", "B 3.68 -1.10 1.16", "B -2.43 -3.53 0.59", "N -1.03 -3.42 0.93", "N 2.86 0.09 1.10", "B 3.77 1.13 0.74", "B -0.03 -4.36 0.52", "N -1.59 -1.39 2.17", "B -0.60 -2.38 1.78", "N 0.78 -2.10 2.16", "B 1.48 0.45 1.29", "N 1.37 -4.07 0.75", "B 1.79 -2.83 1.41", "N 3.23 -2.46 1.22", "N -3.36 -2.44 0.86", "B -2.84 -1.26 1.49", "N -3.57 0.00 1.34"], "top_of_the_path": ["Hf -0.35 -0.32 1.13", "N -3.31 2.35 -0.23", "B -2.82 1.06 -0.41", "N -1.41 0.70 -0.37", "N 0.95 1.40 -0.71", "B -0.43 1.77 -0.51", "N -0.94 3.13 -0.39", "B -2.35 3.41 -0.19", "B 1.88 2.56 -0.58", "B 3.80 -1.09 -0.89", "B -2.36 -3.48 -0.70", "N -0.96 -3.17 -0.70", "N 2.94 0.02 -1.01", "B 3.80 1.12 -0.86", "B -0.02 -4.20 -0.40", "N -1.44 -0.78 -1.13", "B -0.47 -1.78 -0.76", "N 0.96 -1.37 -0.80", "B 1.53 0.01 -0.84", "N 1.40 -3.88 -0.39", "B 1.88 -2.54 -0.65", "N 3.30 -2.39 -0.73", "N -3.34 -2.43 -0.94", "B -2.83 -1.13 -0.97", "N -3.66 -0.02 -0.71"]}, "run_times": ["relaxation with r²SCAN+rVV10 in our DFT code (2 atoms): 4 s on 8 vCPUs (AMD EPYC).", "starting structures, relaxed by the learned potential PET-MAD-S 1.6 (96 atoms): 104 s on 4 vCPUs (AMD EPYC).", "relaxation with r²SCAN+rVV10 in our DFT code (96 atoms): 42 s on 16 vCPUs (AMD EPYC).", "r²SCAN+rVV10 relaxations in our DFT code, with searches for lower electronic states, 25 runs (96 to 97 atoms): 32 to 2,630 s each on 16 vCPUs (AMD EPYC, AMD EPYC 9755, Intel Xeon).", "a search for resting places and paths, by the learned potential PET-MAD-S 1.6 (97 atoms): 2,564 s on 8 vCPUs (AMD EPYC).", "r²SCAN+rVV10 climbing elastic band in our DFT code, with a search for lower electronic states at its top, 11 runs (97 atoms): 713 to 11,729 s each on 16 vCPUs (AMD EPYC, AMD EPYC 9755, Intel Xeon).", "single points in our DFT code, with searches for lower electronic states, by r²SCAN+rVV10, rev-vdW-DF2, RPBE, 6 runs (1 to 97 atoms): 52 to 541 s each on 16 vCPUs (AMD EPYC, AMD EPYC 9755).", "HSE06+rVV10 single point in our DFT code, started from r²SCAN+rVV10's, with searches for lower electronic states, 4 runs (97 atoms): 28 to 41 s each on one H100.", "single points in our DFT code, with searches for lower electronic states, by r²SCAN+rVV10 (96 atoms): 47 s on 16 vCPUs (AMD EPYC 9755).", "HSE06+rVV10 single point in our DFT code, started from r²SCAN+rVV10's, with searches for lower electronic states, 2 runs (1 to 96 atoms): 15 to 18 s each on one H200.", "r²SCAN+rVV10 relaxation of the solid metal in our DFT code (2 atoms): 15 s on 8 vCPUs (AMD EPYC)."]}